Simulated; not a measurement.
{"formula": "C22H27Cl2NSn", "space_group": "C2", "property": "relaxed structure and formation energy", "method": {"name": "r²SCAN+rVV10", "program": "dft", "known_error": "On molecular and organic crystals with hydrogen in our tests, none with a Hubbard U, it put 14 formation energies 0.1 eV per atom below their measured enthalpies, and made volumes 5% too small, on average. Its competing phases and elements may have used any of our builds. Put on one zero, their energies agreed within 0.13 meV per atom in nine of ten, but about one magnetic run in fifty ended in another state."}, "notes": ["The values with spin–orbit coupling rest on a further run, with no atom moved. All the others leave it out.", "The hull is built from a list of measured and predicted phases of these elements, in the same method. Most of those were relaxed by a learned potential and then loosely by DFT, which in a few left the potential's cell as it was.", "The formation energy leaves out zero-point energy, which matters with so much hydrogen.", "The cohesive energy is relative to free atoms, and not to free molecules.", "An organic compound can lie far above the hull and still keep, since its bonds change only over high barriers.", "The groups are judged by their atoms' distances, and leave out bonds to metals.", "A label such as H1 counts that element's sites, in the structure's order.", "Our list of phases has no other structure of this formula, so none was compared.", "In a crystal of molecules, the gap in r²SCAN+rVV10 was typically 35 to 45% narrower than by G₀W₀ in our tests."], "structure": {"cell": {"a": 14.344, "b": 9.62, "c": 10.13, "beta": 131.44}, "sites": [["N", "2a", 0, 0.0129, 0], ["H", "2b", 0, 0.0587, 0.5], ["H", "4c", 0.0016, 0.1659, 0.1509], ["H", "4c", 0.0408, 0.8597, 0.8961], ["H", "4c", 0.0403, 0.4673, 0.8536], ["H", "4c", 0.1164, 0.0324, 0.2747], ["H", "4c", 0.1349, 0.1658, 0.1708], ["H", "4c", 0.1391, 0.8585, 0.1308], ["H", "4c", 0.1594, 0.4437, 0.5215], ["H", "4c", 0.1307, 0.5474, 0.1514], ["H", "4c", 0.164, 0.1892, 0.5319], ["H", "4c", 0.1418, 0.2757, 0.8255], ["H", "4c", 0.1574, 0.9909, 0.0257], ["H", "4c", 0.1682, 0.6662, 0.9095], ["H", "4c", 0.1842, 0.9325, 0.5845], ["Sn", "2b", 0, 0.6874, 0.5], ["C", "2b", 0, 0.1714, 0.5], ["C", "2b", 0, 0.463, 0.5], ["C", "4c", 0.0683, 0.1013, 0.1612], ["C", "4c", 0.0901, 0.3887, 0.5143], ["C", "4c", 0.0912, 0.2439, 0.5166], ["C", "4c", 0.0913, 0.9236, 0.0141], ["C", "4c", 0.1236, 0.4186, 0.9706], ["C", "4c", 0.1613, 0.7923, 0.7273], ["C", "4c", 0.1741, 0.4636, 0.137], ["C", "4c", 0.1804, 0.3109, 0.9549], ["C", "4c", 0.2124, 0.7486, 0.8949], ["C", "4c", 0.2198, 0.8997, 0.7131], ["Cl", "4c", 0.1039, 0.6958, 0.3644]], "relaxed_in": "r²SCAN+rVV10", "before_relaxation": {"source": "a measured one from the Crystallography Open Database", "space_group": "C2", "cell": {"a": 14.648, "b": 9.88, "c": 10.375, "beta": 132}, "sites": [["N", "2a", 0, 0, 0], ["H", "2b", 0, 0.0835, 0.5], ["H", "4c", 0.002, 0.1475, 0.134], ["H", "4c", 0.06, 0.8595, 0.935], ["H", "4c", 0.064, 0.4655, 0.889], ["H", "4c", 0.097, 0.0335, 0.252], ["H", "4c", 0.122, 0.1375, 0.167], ["H", "4c", 0.131, 0.8615, 0.132], ["H", "4c", 0.145, 0.4385, 0.517], ["H", "4c", 0.147, 0.5245, 0.166], ["H", "4c", 0.149, 0.2045, 0.522], ["H", "4c", 0.15, 0.2885, 0.855], ["H", "4c", 0.155, 0.9735, 0.053], ["H", "4c", 0.172, 0.6805, 0.901], ["H", "4c", 0.181, 0.9135, 0.592], ["Sn", "2b", 0, 0.6805, 0.5], ["C", "2b", 0, 0.1795, 0.5], ["C", "2b", 0, 0.4635, 0.5], ["C", "4c", 0.0599, 0.0865, 0.1514], ["C", "4c", 0.0859, 0.3903, 0.5102], ["C", "4c", 0.087, 0.2502, 0.5122], ["C", "4c", 0.0946, 0.9158, 0.0325], ["C", "4c", 0.1335, 0.4188, 0.9872], ["C", "4c", 0.1578, 0.7854, 0.7199], ["C", "4c", 0.1835, 0.4547, 0.1515], ["C", "4c", 0.1865, 0.3155, 0.9689], ["C", "4c", 0.2089, 0.7501, 0.8865], ["C", "4c", 0.2144, 0.8877, 0.7051], ["Cl", "4c", 0.0978, 0.6872, 0.364]]}}, "values": {"formation_energy_eV_per_atom": -0.093, "energy_above_hull_meV_per_atom": 161, "cohesive_energy_eV_per_atom": 4.69, "band_gap_eV": 4.44, "gap_is_direct": false, "least_direct_gap_eV": 4.48, "density_g_per_cm3": 1.57, "volume_Å3_per_atom": 9.89, "magnetic_order": "none", "formation_energy_with_spin_orbit_eV_per_atom": -0.093, "band_gap_with_spin_orbit_eV": 4.44, "least_direct_gap_with_spin_orbit_eV": 4.47, "covalent_groups_of_non_metals_per_formula_unit": {"C4H12N": 1, "C6H5": 3}, "dimensions_of_bonding": 0, "is_polar": true, "nearest_neighbours_Å": {"H–C": 1.08, "C–C": 1.39, "N–C": 1.49, "Sn–C": 2.15, "H–Cl": 2.55}, "neighbours": {"N": "4 C at 1.49 Å", "H1, H2, H3, H4, H5, H6, H7, H8, H9, H10, H11, H12, H13 and H14": "1 C at 1.08 to 1.09 Å", "Sn": "3 C (2 at 2.15 and 1 at 2.16 Å) and 2 Cl at 2.61 Å [SnC₃Cl₂ trigonal bipyramid]", "C1, C4, C5, C7, C9, C10, C11 and C12": "1 H at 1.08 to 1.09 Å and 2 C at 1.39 to 1.40 Å (C–C–C 120 to 121°)", "C2 and C8": "2 C at 1.40 Å (119° apart) and 1 Sn at 2.15 to 2.16 Å", "C3 and C6": "3 H at 1.09 Å and 1 N at 1.49 Å", "Cl": "1 H at 2.55 Å (bonded to another atom) and 1 Sn at 2.61 Å"}, "lowest_mixture_of_other_formulas": [{"formula": "CH4", "space_group": "I-43m", "share_of_atoms": 0.542, "formation_energy_eV_per_atom": -0.258, "structure_is_from": "the Materials Project"}, {"formula": "C", "share_of_atoms": 0.307}, {"formula": "NH4Cl", "space_group": "P-43m", "share_of_atoms": 0.113, "formation_energy_eV_per_atom": -0.706, "structure_is_from": "the Materials Project"}, {"formula": "SnCl2", "space_group": "Pnma", "share_of_atoms": 0.028, "formation_energy_eV_per_atom": -1.218, "structure_is_from": "the Materials Project"}, {"formula": "Sn", "share_of_atoms": 0.009}], "energy_above_that_mixture_meV_per_atom": 161}, "measured": ["Measured at 300 K: a = 14.648 Å, b = 9.880 Å, c = 10.375 Å and β = 132.00° (Ng, Acta Crystallographica C, 1995; COD 2003610). The relaxed volume is 6.1% smaller. In the measured cell, the relaxed fractional coordinates put every atom but H within 0.17 Å of its measured place, and every H within 0.34 Å. A measured place of H is often rough, above all where it was found with X-rays, which hardly see H and put it too near the atom that it is bonded to."], "notes_on_the_results": {"notes": ["DFT reaches this structure both by itself and after a learned potential has taken the relaxation's first steps. No distortion of lower symmetry was looked for, except any that an order of spins or orbitals brings, so the crystal may be unstable against one.", "Its volume ends 6% smaller than in the measured structure from which it began. The calculation leaves out thermal and zero-point expansion.", "The strongest bonds, judged by their lengths, form separate SnC₁₈H₁₅Cl₂ and C₄H₁₂N groups, and the shortest contact between those is H–H at 2.44 Å. That joins two of one kind of part, and not parts of different kinds. Between atoms other than H it is C–C at 3.18 Å.", "The formation energy is relative to N₂ molecules, H₂ molecules, grey Sn, graphite and Cl₂ molecules.", "No moments survive from a start with parallel spins.", "The band gap is indirect, from a point near k = (0.11, 0.22, 0.29) to the zone-boundary point k = (1, 0, 0). The least direct gap lies at a point near k = (0.54, 0, 0.02). Here k is in the reciprocal axes of the conventional cell."]}, "run_times": {"relaxation_and_ground_state": ["The learned potential PET-MAD, first guess at the structure, which DFT may not use (53 atoms): 28 s on 4 vCPUs (Intel Xeon).", "r²SCAN+rVV10 single point, 3 runs (53 atoms): from 9 s (16 k-points) to 17 s (24 k-points, spin-polarised) on 16 vCPUs (AMD EPYC), summing to 41 s.", "r²SCAN+rVV10 relaxation, 4 runs (53 atoms): from 16 s (16 k-points, 5 steps) to 30 s (16 k-points, 10 steps) on 16 vCPUs (AMD EPYC), summing to 89 s.", "r²SCAN+rVV10 single point with band energies, 3 runs (53 atoms, 24 k-points): from 15 s (bands at 15 k-points) to 23 s (bands at 47 k-points) on 16 vCPUs (AMD EPYC), summing to 57 s.", "r²SCAN+rVV10+SOC single point with band energies (53 atoms, 16 k-points, bands at 12 k-points): 26 s on 16 vCPUs (AMD EPYC).", "Together these used 59 vCPU-minutes."]}}